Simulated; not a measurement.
{"formula": "Y4Rh3Au", "space_group": "P4/mmm", "property": "plasma frequency and Fermi velocity", "method": {"name": "r²SCAN", "program": "The DFT code and BoltzTraP2 26.3.1", "known_error": "In our tests on 28 metals, its plasma frequencies missed the measured ones by 13% in the median and were mostly too high, most of all in the magnets Fe and FeSn, at 1.7 and 2.6 times the measured."}, "notes": ["BoltzTraP2 interpolated the bands from 308 irreducible k-points. The sums over the Fermi surface are at 300 K, without spin–orbit coupling. The plasma frequency is Drude's, unscreened. All electrons are taken to have one mean free path λ, which isn't calculated. Correlations that make electrons heavier are left out."], "caution": "The crystal's structure or ground state is in some doubt; see the notes after the results.", "structure": {"cell": {"a": 4.901, "c": 6.901}, "sites": [["Y", "4i", 0, 0.5, 0.2442], ["Rh", "1a", 0, 0, 0], ["Rh", "1b", 0, 0, 0.5], ["Rh", "1c", 0.5, 0.5, 0], ["Au", "1d", 0.5, 0.5, 0.5]], "relaxed_in": "r²SCAN", "starting_structure": "a calculated one from the Alexandria database"}, "values": {"plasma_frequency_eV": 5.34, "rms_fermi_velocity_1e5_m_per_s": 6.09, "resistivity_times_mean_free_path_1e-16_ohm_m2": 12.0, "lowest_plasma_frequency_eV": 4.88, "highest_plasma_frequency_eV": 5.56, "resistivity_times_mean_free_path_along_best_axis_1e-16_ohm_m2": 11.7, "resistivity_times_mean_free_path_along_worst_axis_1e-16_ohm_m2": 12.7}, "ground_state": {"method": "r²SCAN", "program": "dft", "energy_above_hull_meV_per_atom": 33, "magnetic_order": "none"}, "notes_on_the_results": {"notes": ["The plasma frequency is 5.56 eV in the ab plane and 4.88 along c, with a root mean square of 5.34. On their own k-mesh, these sums have 0.61 states per eV and atom at the Fermi level.", "The resistivity times λ is 11.7 × 10⁻¹⁶ Ω m² in the ab plane and 12.7 along c, with a harmonic mean of 12.0.", "The remaining notes are on the crystal's structure and ground state.", "Another structure of this formula, one built by analogy with a form of Y₄Ag₃Au, in space group P4/mmm too but with its atoms arranged differently, lies 20 meV per atom below the crystal."]}, "run_times": {"this_property": ["r²SCAN single point with band energies, 2 runs (8 atoms, 256 k-points): 16 s (bands at 60 k-points) and 18 s (bands at 126 k-points) on 4 vCPUs (Intel Xeon).", "r²SCAN single point with band energies, 3 runs (8 atoms, 256 k-points): from 8 s (bands at 320 k-points) to 9 s (bands at 308 k-points) on 16 vCPUs, summing to 25 s.", "BoltzTraP2, band interpolation and Boltzmann transport, 3 runs (8 atoms, 5 bands): from 7 s (126 irreducible k-points) to 9 s (308 irreducible k-points) on 4 vCPUs (AMD EPYC), summing to 24 s.", "Together these used 11 vCPU-minutes."]}}